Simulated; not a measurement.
{"formula": "Sc2ZnSb", "space_group": "Amm2", "property": "optical response and colour of a metal", "method": {"name": "r²SCAN", "program": "dft", "known_error": "In our tests on 21 metals, its reflectance near 633 nm missed the measured one by 4 percentage points in the median, but by 19 to 28 in copper, TiN and AuAl₂, and in an earlier test by 38 in VN."}, "notes": ["The spectrum is that of independent particles, without local fields or spin–orbit coupling. The free electrons' damping isn't calculated, but taken as 0.1 eV. The transitions between bands are smeared by 0.1 eV, and their lifetimes, which would smooth peaks and dips, are left out.", "A reflectance is a flat surface's at normal incidence, and the colour is that of its mirror reflection in daylight. They and ε are means over polarisations. The film is free-standing and has that mean ε, and the sunlight is AM1.5G. The sphere is far smaller than the wavelength, and a value for a range is a mean over photon energy. The dip is the lowest clear local minimum from 390 to 750 nm, and its place is only rough.", "The lowest plasmon is taken as the first energy at which ε₁ rises through zero with an ε₂ under 2, or under 5 if that zero is sharp. The strongest peak of energy loss can lie far higher. Over 8 eV ε₁ often grazes zero, so the plasmon can be many eV wide, and another zero could have counted. Its energy hasn't been tested against measurement."], "structure": {"cell": {"a": 3.99, "b": 4.073, "c": 10.583}, "sites": [["Sc", "2a", 0, 0, 0], ["Sc", "2b", 0.5, 0, 0.2834], ["Zn", "2a", 0, 0, 0.7406], ["Sb", "2b", 0.5, 0, 0.5632]], "relaxed_in": "r²SCAN", "starting_structure": "a calculated one from the Alexandria database"}, "values": {"unscreened_plasma_energy_of_free_electrons_eV": 3.25, "least_unscreened_plasma_energy_over_polarisations_eV": 2.5, "polarisation_of_plasmon_and_onset": "along a", "lowest_plasmon_eV": 14.76, "interband_onset_eV": null, "reflectance_percent": {"450 nm": 42, "550 nm": 40, "633 nm": 40, "650 nm": 40}, "permittivity_at_633_nm": {"ε1": 6.4, "ε2": 12}, "dip_in_reflectance": {"wavelength_nm": 720, "reflectance_percent": 37}, "interband_ε2": {"0.5 eV": 57, "0.75 eV": 27, "1 eV": 14, "1.25 eV": 11, "1.5 eV": 11, "2 eV": 12, "3 eV": 12, "5 eV": 11}, "colour_CIELAB": {"L*": 70, "a*": -1, "b*": -3, "C*": 3}, "sunlight_absorbed_by_an_opaque_piece_percent": 54, "daylight_through_a_10_nm_film_percent": 34, "width_of_hyperbolic_range_eV": 0.0, "absorption_of_a_small_sphere_in_water_um2_per_um3": {"400 to 700 nm": 14, "700 to 1350 nm": 9.2}, "mean_interband_ε2_from_800_to_2500_nm": 21}, "ground_state": {"method": "r²SCAN", "program": "dft", "energy_above_hull_meV_per_atom": 86, "magnetic_order": "none"}, "notes_on_the_results": {"notes": ["The free electrons' plasma energy is 3.25 eV (4.1 along a, 2.5 along b and 3.0 along c). The plasmon is given for light polarised along a, where the crystal conducts best. That polarisation's ε₁ first rises through zero at 1.15 eV, but with an ε₂ of 9.3 that is too damped to count as a plasmon. The lowest zero that is sharp, or has little loss, is the plasmon at 14.76 eV.", "Up to 8 eV, the mean ε₂ of the transitions between bands has local peaks of 58 at 0.5 eV, 15 at 2.5 eV and 13 at 4.4 eV. For light polarised along a, the ε₂ of the transitions between bands is already over 1 at 0.3 eV, the lowest energy that is looked at, so no onset is given. A clear window, in which it stays under 1 just above the plasmon, is looked for only where the plasmon lies under 5 eV.", "At 633 nm, depending on the polarisation, it reflects 44% along a, 36% along b and 41% along c, a contrast of 8 points.", "The absorption of a small sphere of it in water has no strong, clear peak between 0.5 and 5 eV, but rises to 44 μm² per μm³ by 5 eV. The sphere's plasmon needs ε₁ near −3.5 and a small ε₂.", "From 4.52 eV to 5.37 eV, ε₁ is negative for one polarisation and positive for another, and that is the widest of several such stretches. But to count as hyperbolic it has to be larger in size than ε₂ in both, and no such range is 0.05 eV wide. Within that stretch it comes nearest at 4.76 eV, where ε is 2.4 + 8.8i along a, −2.1 + 9.7i along b and −1.1 + 12i along c."]}, "run_times": {"this_property": ["r²SCAN single point with independent-particle optics (4 atoms, 672 k-points, 336-point k-mesh for the optics, 62 bands, k·p interpolation between the k-points): 60 s on 4 vCPUs (Intel Xeon)."]}}